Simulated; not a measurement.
{"material": "amorphous AlLuO₃ on GaSb", "family": "amorphous insulators on silicon, germanium and other cubic channels", "design": {"channel": "GaSb", "host": "Al", "guest": "Lu", "share": 0.5, "nitrogen": 0}, "what": "one cell of amorphous AlLuO₃", "formula": "Al22Lu22O66", "method": "Quenched from the melt with the learned potential PET-MAD, which also gave the vibrations, and relaxed with its cell in r²SCAN (our DFT code). The gap with vibrations is from one snapshot, so its difference from the gap at rest is noisy. A gap is at Γ. It passes over one filled level for every 20 anions, and up to as many empty ones that are spread over fewer than ten atoms. The optical permittivity is from r²SCAN in VASP.", "check_against_measurements": {"summary": "This method failed its check, against internal photoemission from one group on 12 channels and photoemission from seven groups on silicon. Between channels, a change in the insulator's conduction edge over the channel's valence edge was 0.68 eV off (root mean square), where 0.5 was allowed and predicting no change gives 0.70. A change of insulator was 0.69 eV off for electrons, against 0.64, and 0.87 for holes, against 0.92. Without silica, both were about twice as far off as predicting no change. Against internal photoemission, the conduction edges of insulators other than silica lay 0.5 eV too low on silicon, on average, and 0.5 eV too high on germanium. Barriers for holes were 0.7 eV too high on average, and Al₂O₃'s and HfO₂'s on silicon 0.9 to 2.3 eV too high. Nine of the alloy channels weren't compared, SiGe among them. The channel's gap, which the barrier for electrons subtracts, is unchecked, as are the density, the permittivity and the bonds.", "properties": {}}, "caveats": ["By our own rule, a cell is partly crystallised if its cations' strongest Bragg peak is over half a perfect crystal's. Glassy ones have 0.15 to 0.4 of it, and some lie between.", "The hybrid's gaps of these glasses can miss those of real films by about 2 eV either way. Silica's is 9.9 eV against a measured 8.9 (Afanas'ev and Stesmans, 2000)."], "quench_ps": 13.8, "partly_crystallised": false, "density_g_cm3": 6.673, "optical_permittivity_zz": 3.278, "gap_ev": {"r2scan": 4.211, "hse06": 5.375, "dielectric_dependent_pbe0": 6.649, "dielectric_dependent_pbe0_with_vibrations": 6.484}, "cations": {"Al": {"anions_around": 4.364, "median_bond_angstrom": 1.788}, "Lu": {"anions_around": 6.545, "median_bond_angstrom": 2.267}}, "largest_force_left_ev_angstrom": 0.044, "structure_from_learned_potential": {"lattice_angstrom": [[11.107, 0.0, 0.0], [0.0, 11.107, 0.0], [0.0, 0.0, 11.107]], "sites_fractional": [["O", 0.8054, 0.7886, 0.0482], ["Lu", 0.8949, 0.7283, 0.8889], ["O", 0.8926, 0.0852, 0.4507], ["O", 0.6461, 0.181, 0.2437], ["O", 0.0326, 0.6543, 0.9929], ["Lu", 0.4981, 0.2549, 0.3486], ["Lu", 0.4723, 0.9119, 0.5059], ["Lu", 0.7359, 0.0229, 0.3356], ["Al", 0.575, 0.133, 0.607], ["O", 0.2639, 0.2518, 0.6863], ["Al", 0.3797, 0.5302, 0.4009], ["O", 0.1989, 0.2714, 0.1626], ["O", 0.6192, 0.3926, 0.4046], ["O", 0.0932, 0.4382, 0.6802], ["O", 0.3133, 0.5306, 0.8027], ["O", 0.7562, 0.6681, 0.4293], ["Al", 0.1739, 0.4858, 0.5475], ["O", 0.9975, 0.3943, 0.913], ["Lu", 0.2776, 0.0188, 0.3071], ["O", 0.4088, 0.8819, 0.3316], ["Al", 0.824, 0.8096, 0.4568], ["Al", 0.6224, 0.6462, 0.5095], ["Al", 0.0371, 0.9859, 0.8574], ["O", 0.9973, 0.6262, 0.2481], ["O", 0.0914, 0.0242, 0.7082], ["O", 0.4132, 0.1301, 0.1884], ["O", 0.1072, 0.1326, 0.3367], ["Al", 0.5968, 0.2798, 0.9223], ["O", 0.5577, 0.0828, 0.4487], ["O", 0.5391, 0.9999, 0.6853], ["Lu", 0.276, 0.9382, 0.7364], ["Al", 0.105, 0.6391, 0.1316], ["O", 0.6027, 0.5467, 0.6355], ["O", 0.3639, 0.4063, 0.3051], ["O", 0.6271, 0.6464, 0.1905], ["Lu", 0.5968, 0.5499, 0.0233], ["O", 0.8073, 0.4307, 0.7331], ["Al", 0.558, 0.0861, 0.1466], ["O", 0.3784, 0.7978, 0.806], ["O", 0.9728, 0.3079, 0.1472], ["Al", 0.2412, 0.8695, 0.0384], ["O", 0.3669, 0.0547, 0.8696], ["O", 0.5821, 0.4321, 0.848], ["O", 0.2149, 0.7515, 0.1378], ["Lu", 0.0311, 0.1189, 0.1541], ["Al", 0.9343, 0.4115, 0.6323], ["Al", 0.1889, 0.2781, 0.3299], ["Al", 0.0048, 0.6799, 0.6054], ["O", 0.2062, 0.0056, 0.1233], ["O", 0.7201, 0.1859, 0.61], ["O", 0.6043, 0.9136, 0.8856], ["Lu", 0.4206, 0.734, 0.2045], ["O", 0.3216, 0.0333, 0.5667], ["Al", 0.2306, 0.7511, 0.448], ["Lu", 0.7762, 0.2977, 0.1616], ["O", 0.1355, 0.6418, 0.5203], ["O", 0.9302, 0.5515, 0.551], ["O", 0.319, 0.7903, 0.5766], ["Lu", 0.3537, 0.422, 0.114], ["O", 0.2991, 0.6524, 0.3432], ["O", 0.75, 0.3108, 0.9717], ["O", 0.8874, 0.9301, 0.8604], ["O", 0.7726, 0.7007, 0.733], ["Lu", 0.4118, 0.6531, 0.6897], ["Al", 0.6306, 0.5049, 0.284], ["O", 0.4055, 0.8503, 0.0416], ["O", 0.1617, 0.8866, 0.4018], ["O", 0.7173, 0.9102, 0.514], ["O", 0.9526, 0.8197, 0.5489], ["O", 0.3328, 0.5011, 0.5491], ["Lu", 0.1001, 0.2415, 0.7852], ["O", 0.1589, 0.8925, 0.9031], ["Al", 0.0937, 0.3591, 0.0516], ["Lu", 0.6634, 0.372, 0.5847], ["O", 0.5663, 0.6695, 0.8626], ["O", 0.482, 0.2625, 0.573], ["Lu", 0.7557, 0.9656, 0.0241], ["O", 0.7787, 0.5574, 0.9254], ["O", 0.3097, 0.2064, 0.4073], ["O", 0.1684, 0.4963, 0.0869], ["Lu", 0.1305, 0.5473, 0.8598], ["Lu", 0.3856, 0.3564, 0.8002], ["O", 0.6309, 0.9514, 0.1768], ["O", 0.5555, 0.2032, 0.7861], ["Al", 0.6817, 0.5725, 0.7824], ["O", 0.5589, 0.7623, 0.5956], ["Lu", 0.9438, 0.4865, 0.3688], ["O", 0.1216, 0.3972, 0.418], ["O", 0.8506, 0.3511, 0.4952], ["O", 0.5961, 0.12, 0.9939], ["O", 0.2153, 0.3191, 0.9313], ["O", 0.0376, 0.6788, 0.7568], ["Al", 0.3354, 0.1905, 0.5627], ["Al", 0.8613, 0.2004, 0.5477], ["Lu", 0.0492, 0.9931, 0.5088], ["Al", 0.4893, 0.8013, 0.9147], ["O", 0.5777, 0.4075, 0.1613], ["Al", 0.5258, 0.0556, 0.847], ["O", 0.8465, 0.0863, 0.1527], ["Lu", 0.8147, 0.7008, 0.2108], ["O", 0.4409, 0.3006, 0.9814], ["O", 0.0625, 0.1208, 0.9447], ["O", 0.7904, 0.4782, 0.2503], ["Lu", 0.2994, 0.1541, 0.022], ["Al", 0.8404, 0.4145, 0.891], ["O", 0.4186, 0.5893, 0.0725], ["O", 0.8457, 0.8613, 0.3109], ["Lu", 0.6916, 0.8668, 0.7016], ["O", 0.9591, 0.2464, 0.661], ["O", 0.5252, 0.5975, 0.3911]]}, "structure_after_r2scan": {"lattice_angstrom": [[11.171, -0.022, 0.044], [-0.022, 11.369, -0.197], [0.044, -0.197, 10.778]], "sites_fractional": [["O", 0.8088, 0.7932, 0.0488], ["Lu", 0.9006, 0.7299, 0.8882], ["O", 0.8883, 0.0822, 0.4502], ["O", 0.6453, 0.1815, 0.2449], ["O", 0.0298, 0.6502, 0.9964], ["Lu", 0.4982, 0.2583, 0.3514], ["Lu", 0.4839, 0.9117, 0.5089], ["Lu", 0.7322, 0.0231, 0.3371], ["Al", 0.578, 0.1383, 0.6153], ["O", 0.2621, 0.2502, 0.6907], ["Al", 0.3816, 0.532, 0.4001], ["O", 0.1923, 0.2676, 0.1683], ["O", 0.6211, 0.3954, 0.403], ["O", 0.093, 0.4401, 0.678], ["O", 0.3114, 0.5327, 0.8072], ["O", 0.7546, 0.6732, 0.4261], ["Al", 0.1724, 0.4934, 0.5452], ["O", 0.9916, 0.3932, 0.9187], ["Lu", 0.2829, 0.0165, 0.3118], ["O", 0.4096, 0.8806, 0.3327], ["Al", 0.8216, 0.8114, 0.4514], ["Al", 0.6247, 0.6485, 0.5109], ["Al", 0.0369, 0.9865, 0.8564], ["O", 0.9945, 0.6288, 0.2544], ["O", 0.092, 0.0245, 0.7049], ["O", 0.4119, 0.1286, 0.1866], ["O", 0.108, 0.1275, 0.3474], ["Al", 0.5922, 0.2786, 0.9199], ["O", 0.56, 0.0846, 0.451], ["O", 0.5558, 0.0003, 0.6868], ["Lu", 0.2756, 0.9318, 0.7331], ["Al", 0.1044, 0.6408, 0.1376], ["O", 0.6065, 0.5506, 0.6355], ["O", 0.37, 0.4044, 0.3068], ["O", 0.6255, 0.6436, 0.1863], ["Lu", 0.5885, 0.5421, 0.0185], ["O", 0.8124, 0.4367, 0.7263], ["Al", 0.5569, 0.0871, 0.1453], ["O", 0.3772, 0.7986, 0.8096], ["O", 0.9692, 0.3137, 0.1659], ["Al", 0.2401, 0.8681, 0.0391], ["O", 0.3693, 0.0459, 0.8721], ["O", 0.5773, 0.4247, 0.8399], ["O", 0.2125, 0.7522, 0.1369], ["Lu", 0.0301, 0.1212, 0.1602], ["Al", 0.9385, 0.4123, 0.6214], ["Al", 0.1873, 0.2699, 0.3382], ["Al", 0.0008, 0.6785, 0.5963], ["O", 0.2053, 0.0043, 0.1255], ["O", 0.7217, 0.1947, 0.6115], ["O", 0.6048, 0.9122, 0.8888], ["Lu", 0.4218, 0.7312, 0.2036], ["O", 0.3363, 0.0342, 0.5725], ["Al", 0.2341, 0.7529, 0.4484], ["Lu", 0.7689, 0.2982, 0.16], ["O", 0.1386, 0.6466, 0.5191], ["O", 0.9378, 0.5461, 0.5366], ["O", 0.3246, 0.7927, 0.5778], ["Lu", 0.3429, 0.4198, 0.1141], ["O", 0.3029, 0.651, 0.3415], ["O", 0.7468, 0.3135, 0.964], ["O", 0.8877, 0.9295, 0.8542], ["O", 0.776, 0.7044, 0.7323], ["Lu", 0.4124, 0.653, 0.6919], ["Al", 0.6304, 0.5043, 0.2819], ["O", 0.4039, 0.8474, 0.0466], ["O", 0.1662, 0.8859, 0.4067], ["O", 0.7137, 0.9102, 0.5102], ["O", 0.9475, 0.8184, 0.5489], ["O", 0.3307, 0.5086, 0.5514], ["Lu", 0.0968, 0.2407, 0.7872], ["O", 0.1539, 0.8915, 0.9018], ["Al", 0.0869, 0.3611, 0.0593], ["Lu", 0.6645, 0.3754, 0.5877], ["O", 0.5635, 0.6688, 0.8646], ["O", 0.4827, 0.2659, 0.5752], ["Lu", 0.758, 0.9631, 0.0254], ["O", 0.7752, 0.5598, 0.925], ["O", 0.3111, 0.2041, 0.4101], ["O", 0.1602, 0.4952, 0.103], ["Lu", 0.1265, 0.544, 0.8572], ["Lu", 0.3836, 0.3625, 0.7981], ["O", 0.6283, 0.956, 0.1743], ["O", 0.5494, 0.1967, 0.783], ["Al", 0.686, 0.5836, 0.7803], ["O", 0.5628, 0.7633, 0.6021], ["Lu", 0.9504, 0.4719, 0.3472], ["O", 0.1261, 0.3958, 0.4172], ["O", 0.8539, 0.3468, 0.4835], ["O", 0.5988, 0.1231, 0.9913], ["O", 0.2093, 0.3231, 0.9382], ["O", 0.0368, 0.6737, 0.7521], ["Al", 0.3399, 0.1871, 0.5677], ["Al", 0.8611, 0.2041, 0.5432], ["Lu", 0.043, 0.9906, 0.5064], ["Al", 0.4912, 0.8034, 0.9161], ["O", 0.5815, 0.4041, 0.1554], ["Al", 0.527, 0.0527, 0.8484], ["O", 0.8475, 0.0888, 0.1515], ["Lu", 0.8145, 0.6949, 0.207], ["O", 0.4352, 0.2975, 0.9798], ["O", 0.0644, 0.1204, 0.9475], ["O", 0.7886, 0.481, 0.2428], ["Lu", 0.2952, 0.1524, 0.0214], ["Al", 0.8371, 0.418, 0.8882], ["O", 0.4123, 0.5805, 0.0751], ["O", 0.8432, 0.8619, 0.3041], ["Lu", 0.7042, 0.8718, 0.7041], ["O", 0.9619, 0.2517, 0.6561], ["O", 0.5266, 0.5957, 0.3921]]}, "run_times": ["r²SCAN and HSE06 on the channel's crystal in our DFT code (8 atoms): 64 s on 16 vCPUs (AMD EPYC).", "melt, quench and vibrations of the glass with PET-MAD, 6 runs (110 atoms): 2,992 to 3,443 s each on 4 vCPUs (AMD EPYC).", "r²SCAN relaxation of the glass in our DFT code, 6 runs (110 atoms): 153 to 963 s each on 16 vCPUs (AMD EPYC, Intel Xeon).", "levels of the glass in our DFT code, once with HSE06 and twice with dielectric-dependent PBE0, 6 runs (110 atoms): 305 to 1,086 s each on 16 vCPUs (AMD EPYC, Intel Xeon).", "melt and quench of the insulator on the channel with PET-MAD, 10 runs (265 atoms): 640 to 1,580 s each on 16 vCPUs (AMD EPYC, Intel Xeon).", "r²SCAN relaxation of the stack in our DFT code, 10 runs (265 atoms): 433 to 1,292 s each on 16 vCPUs (AMD EPYC, Intel Xeon)."]}